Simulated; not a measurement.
{"formula": "CuScO2", "space_group": "P6_3/mmc", "property": "core-level binding energy in X-ray photoemission", "of": {"line": "Sc 2p3/2"}, "method": {"name": "HSE06 without the valence electrons' spin–orbit coupling, with a core electron taken out of one atom in a supercell of 72 atoms, and the valence electrons relaxed (ΔSCF)", "program": "dft", "known_error": "In our tests without moments, this calculation in HSE06 missed 25 measured lines of B to Ti by 0.45 eV on average, mostly on the low side."}, "notes": ["The hole leaves the supercell charged. The DFT code adds 0.37 eV for its periodic images, with the electrons' permittivity of 4.9 to 5.8 that it gives in r²SCAN.", "Counted from the valence band's top, an energy tells as much of that top as of the atom's charge, and a spectrum that is counted from the Fermi level would lie higher.", "The energies are the calculation's own, with no measured line to set their scale. In the supercell, the DFT code's search for a lower state of the electrons was off. Satellites, vibrations and surfaces are left out.", "The remaining notes are on the crystal's structure and ground state.", "r²SCAN binds monovalent Cu in oxides too weakly against divalent Cu and the metal, by about 0.1 eV for each Cu atom in our test against measurement. So it makes Cu₂O unstable against CuO and Cu, though the real one is stable.", "r²SCAN puts Cu's and Ag's filled d levels too high, so such a compound's gap is typically 0.8 to 1.5 eV too narrow, and can close."], "values": {"binding_energy_from_the_valence_band_top_eV": 399.34, "counted_from": "the valence band's top"}, "structure": {"cell": {"a": 3.216, "c": 11.351}, "sites": [["Cu", "2c", "1/3", "2/3", 0.25], ["Sc", "2a", 0, 0, 0], ["O", "4f", "1/3", "2/3", 0.0895]], "relaxed_in": "r²SCAN", "starting_structure": "a measured one from the Crystallography Open Database"}, "ground_state": {"method": "r²SCAN", "program": "dft", "energy_above_hull_meV_per_atom": 12, "magnetic_order": "none"}, "notes_on_the_results": {"notes": ["The same calculation in plain r²SCAN gives 402.03 eV. Part of that difference is the core's own, and alike in all of the element's crystals."]}, "run_times": {"this_property": ["HSE06 single point (8 atoms, 72 k-points): 10 s on 16 vCPUs (AMD EPYC).", "r²SCAN DFPT permittivity and Born charges with their ground state (8 atoms, 243 k-points, 400-point k-mesh for the field's response in a reduced basis): 59 s on 16 vCPUs (Intel Xeon).", "pydefect, image-charge correction: 1 s on 4 vCPUs (Intel Xeon).", "HSE06 ΔSCF core-level binding energy from a ground state and a spin-polarised core-hole run (72 atoms, 2×2×2 k-mesh): 13 min on 32 vCPUs (AMD EPYC).", "r²SCAN single point (8 atoms, 72 k-points): 2 s on 4 vCPUs (AMD EPYC).", "r²SCAN ΔSCF core-level binding energy from a ground state and a spin-polarised core-hole run (72 atoms, 2×2×2 k-mesh): 99 s on 16 vCPUs (Intel Xeon).", "Together these used 7.7 vCPU-hours."]}}